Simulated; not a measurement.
{"formula": "Na3NpS4", "space_group": "P2/c", "property": "orbital make-up of the electronic states", "method": {"name": "r²SCAN, with Löwdin's projections of the states", "program": "our DFT code", "known_error": "In our tests on 61 crystals, our DFT code and VASP agreed within 0.05 eV on a centre and 1 point on a share nine times in ten, but another choice of orbitals often changes a share by 10 to 60% of itself, and typically moves a centre by 0.1 eV, or by 0.3 for an early metal's d and 0.7 for a metal's p."}, "notes": ["Our DFT code projects the states on free atoms' orbitals, made orthogonal by Löwdin's method, and our own script averages over energy, so counts and shares are approximate.", "A shell's centre is the mean energy of the middle 80% of its filled states, over all its element's atoms, and its marks are the means around their 10% and 90% points. Its count includes its share of the bonds, so a formally empty shell has one too.", "Energies are from the valence-band top, and states are counted down to −12 eV, or −17 for Np 6d and S 3p. A shell may have gaps between its marks, so its centre is a mean and needn't be a level. Weight in a distant band can pull a mark far out, and the centre too.", "In reality the 5f states of Np are much changed by spin–orbit coupling and by correlation, which are left out, so their figures are only a rough guide.", "The shares of the highest filled and the lowest empty state are means over any states that are degenerate with them. Those within 0.3 eV can differ, since a flatter band nearby can outweigh that state.", "The rest of the states lies in shells that aren't named, such as most elements' outer s, or in no orbital, as between the atoms. Most metals' empty p shells aren't projected on, so their neighbours' counts and shares take in part of that weight.", "The d shell of Np is wide enough to take in part of the neighbours' states, so its weight in the filled states can be too high.", "The remaining notes are on the crystal's structure and ground state.", "A partly filled 5f shell has several states in r²SCAN, and a calculation can end in one that is up to 0.1 eV per atom above the lowest, with another gap and another ranking of the magnetic orders.", "The ground state's moments on neptunium are the spins alone, without the orbital moments that spin–orbit coupling brings. The real moments on neptunium, and their order, may be quite different, or they may vanish.", "r²SCAN puts the filled 5f levels of neptunium too high and the empty ones too low, so the real gap may be much wider than r²SCAN's.", "With spin–orbit coupling a gap in r²SCAN is usually too narrow, so it needn't be nearer the real one than the gap without.", "r²SCAN can choose the wrong magnetic order, or give one to a crystal that really has none."], "caution": "The crystal's structure or ground state is in some doubt; see the notes after the results.", "values": {"filled_shells": {"Np 6d": {"electrons_per_atom": 2.6, "centre_eV": null, "lower_mark_eV": null, "upper_mark_eV": -1.6}, "Np 5f": {"electrons_per_atom": 3.9, "centre_eV": -1.17, "lower_mark_eV": -2.2, "upper_mark_eV": -0.2}, "S 3p": {"electrons_per_atom": 4.7, "centre_eV": -1.88, "lower_mark_eV": -3.2, "upper_mark_eV": -0.9}}, "shares_within_0.3_eV_of_the_valence_band_top_percent": {"Np 5f": 70, "S 3p": 21, "Np 6d": 4, "the rest": 5}, "shares_within_0.3_eV_of_the_conduction_band_bottom_percent": {"Np 5f": 67, "S 3p": 30, "Np 6d": 1, "the rest": 3}, "shares_of_the_highest_filled_state_percent": {"Np 5f": 67, "S 3p": 25, "Np 6d": 3, "the rest": 5}, "shares_of_the_lowest_empty_state_percent": {"Np 5f": 60, "S 3p": 34, "Np 6d": 1, "the rest": 5}}, "structure": {"cell": {"a": 6.975, "b": 8.046, "c": 6.875, "beta": 110.12}, "sites": [["Na", "2e", 0, 0.1112, 0.25], ["Na", "2e", 0, 0.6288, 0.25], ["Na", "2f", 0.5, 0.8805, 0.25], ["Np", "2f", 0.5, 0.3664, 0.25], ["S", "4g", 0.2622, 0.1471, 0.0248], ["S", "4g", 0.2831, 0.3931, 0.4986]], "relaxed_in": "r²SCAN", "starting_structure": "a calculated one from the Alexandria database"}, "ground_state": {"method": "r²SCAN", "program": "our DFT code", "energy_above_hull_meV_per_atom": 34, "magnetic_order": "antiferromagnetic"}, "notes_on_the_results": {"notes": ["Part of Np 6d lies far down, among the s bands, which pull its lower mark down to −11.9 eV, and can pull its centre too, which comes out at −4.22 eV, so neither is given as a value.", "The remaining notes are on the crystal's structure and ground state.", "The ground state's band edges weren't searched for again with spin–orbit coupling, so its gap with that may be too wide."]}, "run_times": {"this_property": ["Our DFT code, r²SCAN single point with density of states (32 atoms, 60 k-points, 280-point k-mesh for the density of states, spin-polarised): 3.6 min on 16 vCPUs (Intel Xeon)."]}}